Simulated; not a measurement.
{"formula": "CsPbPO4", "space_group": "Pnma", "property": "electric field gradients and quadrupole couplings", "method": {"name": "r²SCAN", "program": "dft", "known_error": "In our tests on 74 crystals, 83 quadrupole couplings of various elements lay typically 10% from the measured ones, and within 25% four times in five, though small ones can be far off."}, "notes": ["The gradients are for atoms at rest. Vzz is the tensor's principal value of largest size. A coupling is the size of eQVzz/h, for the isotope's tabulated quadrupole moment Q (Stone, IAEA, INDC(NDS)-0833, 2021). A site's number counts its element's sites in the structure's order.", "Spin–orbit coupling is left out, which can move the gradients at and beside Pb. In our tests it moved some heavy elements' by next to nothing, and Bi's in Bi₂Se₃ by over half.", "We haven't compared a gradient at Pb with measurement, so the known error doesn't cover it.", "The remaining notes are on the crystal's structure and ground state.", "The gap in r²SCAN is typically 20 to 30% too narrow, by our tests.", "With spin–orbit coupling a gap in r²SCAN is usually too narrow, so it needn't be nearer the real one than the gap without."], "values": {"sites": {"Cs": {"Vzz_1e21_V_per_m2": 5.67, "asymmetry": 0.29, "isotope": "133Cs", "quadrupole_coupling_size_MHz": 0.47, "highest_NQR_line_MHz": 0.1}, "Pb": {"Vzz_1e21_V_per_m2": -16.7, "asymmetry": 0.29}, "P": {"Vzz_1e21_V_per_m2": -1.37, "asymmetry": 0.42}, "O1": {"Vzz_1e21_V_per_m2": 7.67, "asymmetry": 0.37, "Vzz_axis": "towards a neighbouring P", "isotope": "17O", "quadrupole_coupling_size_MHz": 4.75, "highest_NQR_line_MHz": 1.39}, "O2": {"Vzz_1e21_V_per_m2": 7.55, "asymmetry": 0.35, "Vzz_axis": "towards a neighbouring P", "isotope": "17O", "quadrupole_coupling_size_MHz": 4.67, "highest_NQR_line_MHz": 1.37}, "O3": {"Vzz_1e21_V_per_m2": 7.87, "asymmetry": 0.54, "Vzz_axis": "at 13° to its shortest bond (to P)", "isotope": "17O", "quadrupole_coupling_size_MHz": 4.87, "highest_NQR_line_MHz": 1.39}}}, "structure": {"cell": {"a": 9.956, "b": 5.672, "c": 9.092}, "sites": [["Cs", "4c", 0.0235, 0.25, 0.1492], ["Pb", "4c", 0.1582, 0.25, 0.593], ["P", "4c", 0.3336, 0.25, 0.9129], ["O", "4c", 0.3981, 0.25, 0.7599], ["O", "4c", 0.4432, 0.25, 0.0351], ["O", "8d", 0.2448, 0.0267, 0.9336]], "relaxed_in": "r²SCAN", "starting_structure": "a calculated one from the Materials Project"}, "ground_state": {"method": "r²SCAN", "program": "dft", "energy_above_hull_meV_per_atom": 0, "magnetic_order": "none"}, "notes_on_the_results": {"notes": ["By Löwdin's projections, O1's p orbital along the axis of Vzz holds 1.56 electrons, and the two across it 1.75 each on average; O2's p orbital along the axis of Vzz holds 1.55 electrons, and the two across it 1.76 each on average; O3's p orbital along the axis of Vzz holds 1.54 electrons, and the two across it 1.75 each on average. These counts move charge from anions to cations, so they compare only between sites with like neighbours, and to about 0.03 electron. In our tests such counts followed large changes of a gradient, but not always those of about 10%."]}, "run_times": {"this_property": ["r²SCAN single point with electric field gradients (28 atoms, 90 k-points): 13 s on 16 vCPUs (AMD EPYC).", "r²SCAN single point (28 atoms, 90 k-points): 24 s on 16 vCPUs (AMD EPYC).", "Together these used 9.9 vCPU-minutes."]}}